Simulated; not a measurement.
{"formula": "Sr3GaTi2O9", "space_group": "P-3m1", "property": "orbital make-up of the electronic states", "method": {"name": "r²SCAN, with Löwdin's projections of the states", "program": "our DFT code", "known_error": "In our tests on 61 crystals, our DFT code and VASP agreed within 0.05 eV on a centre and 1 point on a share nine times in ten, but another choice of orbitals often changes a share by 10 to 60% of itself, and typically moves a centre by 0.1 eV, or by 0.3 for an early metal's d and 0.7 for a metal's p."}, "notes": ["Our DFT code projects the states on free atoms' orbitals, made orthogonal by Löwdin's method, and our own script averages over energy, so counts and shares are approximate.", "A shell's centre is the mean energy of the middle 80% of its filled states, over all its element's atoms, and its marks are the means around their 10% and 90% points. Its count includes its share of the bonds, so a formally empty shell has one too.", "What a shell has below the lowest energy that is counted, as in the 2s bands of N, O and F, is left out, so its count can be short.", "Energies are from the Fermi level, and states are counted down to −12 eV, or −17 for Ga 4s. A shell may have gaps between its marks, so its centre is a mean and needn't be a level. Weight in a distant band can pull a mark far out, and the centre too.", "Densities of states are of both spins, and are converged to about 5%, except beside narrow peaks and in dips. Those at the Fermi level are averaged over about 0.1 eV, so beside a steep edge they take in its tail.", "The rest of the states lies in shells that aren't named, such as most elements' outer s, or in no orbital, as between the atoms. Most metals' empty p shells aren't projected on, so their neighbours' counts and shares take in part of that weight.", "The empty d shell of Sr is projected on for the shares, and not for the counts.", "The d shell of Sr is wide enough to take in part of the neighbours' states, so its weight at the Fermi level can be too high.", "The remaining notes are on the crystal's structure and ground state.", "r²SCAN can give a metal moments that are too large, or that the real one lacks, and can choose the wrong order."], "caution": "The crystal's structure or ground state is in some doubt; see the notes after the results.", "values": {"filled_shells": {"Ga 4s": {"electrons_per_atom": 0.5, "centre_eV": -5.92, "lower_mark_eV": -6.0, "upper_mark_eV": -5.4}, "Ga 4p": {"electrons_per_atom": 0.7, "centre_eV": -3.79, "lower_mark_eV": -4.3, "upper_mark_eV": -1.9}, "Ti 3d": {"electrons_per_atom": 2.0, "centre_eV": -3.08, "lower_mark_eV": -4.2, "upper_mark_eV": -1.6}, "O 2p": {"electrons_per_atom": 5.0, "centre_eV": -2.01, "lower_mark_eV": -4.0, "upper_mark_eV": -0.4}}, "states_at_the_fermi_level_per_eV_per_atom": 0.29, "mean_states_per_eV_per_atom_in_ranges_from_the_fermi_level": {"−1.5 to 0 eV": 0.86, "−0.3 to 0 eV": 0.58, "0 to 0.3 eV": 0.21, "0 to 1.5 eV": 0.045}, "shares_at_the_fermi_level_percent": {"O 2p": 97, "Sr 4d": 2, "the rest": 1}, "states_at_the_fermi_level_per_eV_per_atom_of_its_element": {"Sr 4d": 0.026, "Ga 4s": 0.0, "Ga 4p": 0.005, "Ti 3d": 0.005, "O 2p": 0.47}}, "structure": {"cell": {"a": 5.524, "c": 6.767}, "sites": [["Sr", "1a", 0, 0, 0], ["Sr", "2d", "1/3", "2/3", 0.333], ["Ga", "1b", 0, 0, 0.5], ["Ti", "2d", "1/3", "2/3", 0.8265], ["O", "3e", 0.5, 0, 0], ["O", "6i", 0.1673, 0.8327, 0.6681]], "relaxed_in": "r²SCAN", "starting_structure": "a calculated one from the Alexandria database"}, "ground_state": {"method": "r²SCAN", "program": "our DFT code", "energy_above_hull_meV_per_atom": 42, "magnetic_order": "ferromagnetic", "kind_of_order_is_decided_in_this_method": false}, "notes_on_the_results": {"notes": ["Within 1.5 eV of the Fermi level the density of states, per eV and atom and averaged over about 0.1 eV, is highest (1.08) at −0.60 eV. It stays above half of that from −2.18 to −0.12 eV, which reaches beyond those 1.5 eV. Within 1.5 eV of the Fermi level it is lowest (0.000) at the upper end of that range.", "The remaining notes are on the crystal's structure and ground state.", "The magnetic order is undecided, since the lowest states are too close to rank with confidence.", "The ground state's Fermi level lies about 0.3 eV below a gap of about 2.9 eV, with 1 hole between them for every 15 atoms. The crystal's carriers and moments are those of holes in its anions' p bands. A functional without exact exchange spreads such holes too far, and so can a hybrid on the same symmetric structure. A real crystal would probably trap them, on single anions or in bonds between two, and not be a magnetic metal."]}, "run_times": {"this_property": ["Our DFT code, r²SCAN single point with density of states, 2 runs (15 atoms, 384 k-points, 1,960-point k-mesh for the density of states, spin-polarised): 54 to 59 s each on 16 vCPUs (AMD EPYC).", "Of these, the runs added for the analysis of the shells (methods run: r²SCAN) used 16 vCPU-minutes.", "Of these, the runs added for the analysis of the Fermi level (methods run: r²SCAN) used 14 vCPU-minutes.", "A calculation may also rest on runs that weren't added for it."]}}